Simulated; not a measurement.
{"formula": "CrCl3", "space_group": "R-3", "property": "infrared spectrum", "method": {"name": "r²SCAN+U+rVV10 (U = 1 eV on Cr), from the harmonic vibrations at Γ and the Born charges, with those charges from Berry phases, and with the electronic permittivity in HSE06", "program": "dft", "known_error": "In our tests of r²SCAN on 200 measured infrared and Raman lines of 41 crystals, half of the frequencies were within 1.6% and nine in ten within 7%, soft ones worst, but no intensity was compared with a measurement; none of those tests was on a magnet."}, "notes": ["In our tests HSE06's electronic permittivity was 5% below the measured one in MnO, and 7 to 25% below PBEsol+U's in four oxides.", "By symmetry, the optical modes are 4Ag + 4Eg, seen in Raman spectra alone; and 3Au + 3Eu, seen in infrared spectra alone.", "Only a few kinds of bond are examined in naming a mode's motion, so it may also stretch others.", "The lines are at their harmonic, transverse frequencies. Stability away from Γ wasn't calculated. Intensities are areas, averaged over directions and for a mole of the formula as it's written. A relative one has the largest as 100, and is null where symmetry forbids the line. Brackets give the direction of the field that is absorbed. Only the main shares of the kinetic energy are given.", "The remaining notes are on the crystal's structure and ground state.", "In our tests on five chlorides and bromides, the gap in r²SCAN with a U was up to 1.5 eV too narrow.", "r²SCAN+U+rVV10 can choose the wrong magnetic order, or give one to a crystal that really has none."], "caution": "The crystal's structure or ground state is in some doubt; see the notes after the results.", "structure": {"cell": {"a": 5.973, "c": 17.251}, "sites": [["Cr", "6c", 0, 0, 0.1665], ["Cl", "18f", 0.0007, 0.3532, 0.4226]], "relaxed_in": "r²SCAN+U+rVV10 (U = 1 eV on Cr)", "starting_structure": "a calculated one from the Materials Project"}, "values": {"infrared_active_lines": 6, "strongest_line_cm-1": 316, "its_intensity_km_per_mol": 541, "total_intensity_km_per_mol": 662, "highest_polar_longitudinal_frequency_cm-1": 394, "lines": [{"frequency_cm-1": 118, "symmetry": "Eg", "relative_intensity": null, "raman_active": true, "kinetic_energy": "Cl 100%"}, {"frequency_cm-1": 130, "symmetry": "Au (∥ c)", "relative_intensity": 0, "raman_active": false, "kinetic_energy": "Cl 96%"}, {"frequency_cm-1": 164, "symmetry": "Ag", "relative_intensity": null, "raman_active": true, "kinetic_energy": "Cl 51%, Cr 49%"}, {"frequency_cm-1": 168, "symmetry": "Ag", "relative_intensity": null, "raman_active": true, "kinetic_energy": "Cl 94%"}, {"frequency_cm-1": 176, "symmetry": "Eu (⊥ c)", "relative_intensity": 0, "raman_active": false, "kinetic_energy": "Cl 92%"}, {"frequency_cm-1": 211, "symmetry": "Eg", "relative_intensity": null, "raman_active": true, "kinetic_energy": "Cl 59%, Cr 41%"}, {"frequency_cm-1": 244, "symmetry": "Eg", "relative_intensity": null, "raman_active": true, "kinetic_energy": "Cl 97%"}, {"frequency_cm-1": 255, "symmetry": "Eu (⊥ c)", "relative_intensity": 9, "raman_active": false, "kinetic_energy": "Cl 99%"}, {"frequency_cm-1": 296, "symmetry": "Ag", "relative_intensity": null, "raman_active": true, "kinetic_energy": "Cl 75%, Cr 25%", "motion": "stretches Cr–Cl"}, {"frequency_cm-1": 297, "symmetry": "Au (∥ c)", "relative_intensity": 0, "raman_active": false, "kinetic_energy": "Cl 100%"}, {"frequency_cm-1": 299, "symmetry": "Ag", "relative_intensity": null, "raman_active": true, "kinetic_energy": "Cl 80%, Cr 20%", "motion": "stretches Cr–Cl"}, {"frequency_cm-1": 316, "symmetry": "Eu (⊥ c)", "relative_intensity": 100, "raman_active": false, "kinetic_energy": "Cr 58%, Cl 42%", "motion": "stretches Cr–Cl"}, {"frequency_cm-1": 342, "symmetry": "Eg", "relative_intensity": null, "raman_active": true, "kinetic_energy": "Cr 56%, Cl 44%", "motion": "stretches Cr–Cl"}, {"frequency_cm-1": 378, "symmetry": "Au (∥ c)", "relative_intensity": 13, "raman_active": false, "kinetic_energy": "Cr 63%, Cl 37%", "motion": "stretches Cr–Cl"}]}, "ground_state": {"method": "r²SCAN+U+rVV10", "program": "dft", "energy_above_hull_meV_per_atom": 0, "magnetic_order": "ferromagnetic", "kind_of_order_is_decided_in_this_method": false}, "notes_on_the_results": {"notes": ["The Born charges, as means over directions and each element's atoms, are 2.55 for Cr and −0.85 for Cl. A line's dipole needn't follow from the mean Born charges, since their principal values run from 1.51 to 3.08 for Cr and from −1.60 to −0.17 for Cl.", "The remaining notes are on the crystal's structure and ground state.", "The magnetic order is undecided, since the lowest states are too close to rank with confidence.", "The gap depends on the order: in r²SCAN+U+rVV10 and on the same k-points, another state, with opposed spins and no net moment, has a gap that is 0.15 eV wider."]}, "run_times": {"this_property": ["r²SCAN+U+rVV10 finite-difference Γ-point phonons with their ground state (8 atoms, 98 k-points, spin-polarised): 64 s on 16 vCPUs (Intel Xeon).", "r²SCAN+U+rVV10 single point with Berry-phase polarisation (8 atoms, 5×5×5 k-mesh, spin-polarised): 10 s on 4 vCPUs (Intel Xeon).", "r²SCAN+U+rVV10 single point with Berry-phase polarisation, 8 runs (8 atoms, 5×5×5 k-mesh, spin-polarised): 11 to 19 s each on 16 vCPUs, summing to 2.0 min.", "HSE06 single point (8 atoms, 25 k-points, spin-polarised): 10 s on 16 vCPUs (Intel Xeon).", "HSE06 DFPT permittivity and Born charges with their ground state (8 atoms, 25 k-points, further k-points of its own for the field's response, spin-polarised): 3.0 min on 16 vCPUs (Intel Xeon).", "Together these used 1.7 vCPU-hours."]}}